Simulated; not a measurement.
{"formula": "Ta4GaC3", "space_group": "P6_3/mmc", "property": "a calculation that gave no result", "of": {"calculation": "the Boltzmann equation for a metal", "settings": {"spin-orbit": true, "functional": "PBEsol"}}, "method": {"name": "An attempt at harmonic phonons and their coupling to the electrons by linear response in PBEsol, with spin–orbit coupling, and then at the Boltzmann equation", "program": "dft"}, "structure": {"cell": {"a": 3.137, "c": 23.811}, "sites": [["Ta", "4e", 0, 0, 0.159], ["Ta", "4f", "1/3", "2/3", 0.0561], ["Ga", "2c", "1/3", "2/3", 0.25], ["C", "2a", 0, 0, 0], ["C", "4f", "1/3", "2/3", 0.6092]], "relaxed_in": "r²SCAN", "starting_structure": "a calculated one, made by putting other elements into a structure from the Materials Project or the Crystallography Open Database and relaxing it with the learned potential PET-OMat"}, "ground_state": {"method": "r²SCAN", "program": "dft", "energy_above_hull_meV_per_atom": 0, "magnetic_order": "none"}, "notes_on_the_results": {"notes": ["No value is given. The calculation needed more memory than a run is given here. For the linear response, the crystal was first relaxed again in PBEsol, where its volume is 1.4% smaller. The second relaxation has no spin–orbit coupling."]}, "run_times": {"this_calculation": ["PBEsol single point, 2 runs (16 atoms): 14 s (768 k-points) and 19 s (64 k-points) on 4 vCPUs.", "PBEsol relaxation (16 atoms, 288 k-points, 7 steps): 19 s on 4 vCPUs (AMD EPYC 9R45).", "PBEsol+SOC DFPT electron–phonon coupling with its ground state, Boltzmann resistivity and Eliashberg equations, out of memory (16 atoms, 432 k-points, 16-point q-mesh): 5.6 h on 60 vCPUs (Intel Xeon).", "Together these used 337 vCPU-hours."]}}